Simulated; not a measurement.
{"formula": "Tl3La3ZrS8", "space_group": "R-3m", "property": "refractive index and optical absorption", "method": {"name": "r²SCAN+rVV10 by independent particles, moved to HSE06's gap, without excitons, local fields, phonons or spin–orbit coupling", "program": "dft", "known_error": "In our tests on 54 crystals with direct gaps over 1.2 eV, it missed the refractive index measured below the gap by 3% on average, while Abbe numbers were about a quarter too high, and absorption near the edge was often only half the measured."}, "notes": ["If p, d or f levels of Tl form a band edge, spin–orbit coupling mixes them, which can brighten a weak or forbidden transition, though not one that parity forbids. r²SCAN+rVV10 misplaces the f levels of La, so the transitions from or to them are unreliable.", "The onsets share the error of HSE06's gap. In our tests on 150 semiconductors to which it gave 1 to 4 eV, HSE06 missed the measured gap by 0.3 eV on average, and was up to about 1 eV too narrow in ionic ones.", "Coordinates of k are in the reciprocal axes of the conventional cell.", "The remaining notes are on the crystal's structure and ground state.", "The gap in r²SCAN+rVV10 is typically 20 to 30% too narrow, by our tests."], "caution": "Some of these results are doubtful; see the notes after them.", "values": {"refractive_index_at_long_wavelengths": 2.53, "electronic_permittivity": 6.41, "refractive_index_at_589_nm": 2.77, "refractive_index_at_589_nm_by_polarisation": {"across c": 2.75, "along c": 2.81}, "birefringence_at_long_wavelengths": 0.019, "birefringence_at_589_nm": 0.061, "abbe_number": null, "onset_of_direct_absorption_at_1_per_μm_eV": 2.54, "onset_above_band_gap_eV": 0.62, "onset_of_direct_absorption_at_10_per_μm_eV": 2.99, "direct_absorption_at_589_nm_per_μm": 0.096, "efficiency_of_an_ideal_solar_cell_0.5_μm_thick_by_direct_absorption_percent": 11.2}, "structure": {"cell": {"a": 8.273, "c": 22.229}, "sites": [["Tl", "9d", 0.5, 0, 0.5], ["La", "9e", 0.5, 0, 0], ["Zr", "3a", 0, 0, 0], ["S", "6c", 0, 0, 0.2633], ["S", "18h", 0.1513, 0.8487, 0.0653]], "relaxed_in": "r²SCAN+rVV10", "starting_structure": "a calculated one from the Alexandria database"}, "ground_state": {"method": "r²SCAN+rVV10", "program": "dft", "energy_above_hull_meV_per_atom": 63, "magnetic_order": "none"}, "notes_on_the_results": {"notes": ["Every transition is moved up by 0.36 eV, which makes the least direct gap 1.92 eV, as in HSE06. That is also its band gap.", "The transition across r²SCAN+rVV10's least direct gap, at the zone-boundary point k = (0, 0, 1.5), is weak: its Kane energy 2|p|²/m is 0.07 eV, as a mean over polarisations (0.00 across c and 0.20 along c). The first transition at that point whose mean Kane energy is 1 eV or more lies 0.79 eV higher.", "Direct absorption that is under 1 per μm, but can still matter in a thick piece, begins at the least direct gap of 1.92 eV.", "The polarisations' onsets lie close together: their spread, from where one reaches 1 per μm to where all do, is 0.03 eV.", "Up to 9 eV, the mean ε₂, smoothed by 0.1 eV, has peaks of 9.9 at 5.0 eV and 10 at 6.0 eV.", "Light of 589 nm lies above the direct gap, so the index there is the real part of a complex one, which we haven't tested and which can change fast with the wavelength. The mean index rises by 0.2474 from 656 to 486 nm, for an Abbe number of 7.2, which doesn't count, since the crystal absorbs at or near those wavelengths.", "Sunlight (AM1.5G) offers 16.5 mA/cm² above the band gap of 1.92 eV, of which a film 500 nm thick on a mirror, with no reflection at its front, absorbs 7.6. With only the radiative loss of a perfect absorber with that gap, a film's efficiency would be 11.2%."]}, "run_times": {"this_property": ["HSE06 single point with band energies (15 atoms, 25 k-points, bands at 2 k-points): 26 s on 16 vCPUs (Intel Xeon).", "r²SCAN+rVV10 single point with independent-particle optics (15 atoms, 50 k-points, 185 bands, k·p interpolation between the k-points): 2.5 min on 4 vCPUs (Intel Xeon).", "r²SCAN+rVV10 single point with independent-particle optics (15 atoms, 50 k-points, 1 k-point for the optics, 70 empty bands): 53 s on 4 vCPUs (Intel Xeon).", "Together these used 20 vCPU-minutes."]}}